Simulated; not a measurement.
{"formula": "MoMn4Ga", "space_group": "F-43m", "property": "relaxed structure and formation energy", "method": {"name": "r²SCAN", "program": "dft", "known_error": "On magnetic metals in our tests, it missed measured formation enthalpies by 0.08 eV per atom and volumes by 2% on average. Its competing phases and elements may have used any of our builds. Put on one zero, their energies agreed within 0.13 meV per atom in nine of ten, but about one magnetic run in fifty ended in another state."}, "notes": ["A learned potential took the relaxation's first steps, and DFT finished it. No distortion of lower symmetry was looked for, except any that an order of spins or orbitals brings, so the crystal may be unstable against one.", "The hull is built from a list of measured and predicted phases of these elements, in the same method. Most of those were relaxed by a learned potential and then loosely by DFT, which in a few left the potential's cell as it was.", "In our tests the cohesive energies of 22 transition metals missed by 0.4 eV per atom on average, and a compound carries its elements' errors in proportion.", "The states at the Fermi level are averaged over about 0.1 eV.", "The formation energy is relative to bcc Mo, antiferromagnetic δ-Mn (lower in r²SCAN than its usual form) and α-Ga.", "Our list of phases has no other structure of this formula, so none was compared.", "r²SCAN can give a metal moments that are too large, or that the real one lacks, and can choose the wrong order."], "caution": "Some of these results are doubtful; see the notes after them.", "structure": {"cell": {"a": 6.763}, "sites": [["Mo", "4a", 0, 0, 0], ["Mn", "16e", 0.6239, 0.6239, 0.6239], ["Ga", "4c", 0.25, 0.25, 0.25]], "relaxed_in": "r²SCAN", "before_relaxation": {"source": "a calculated one from the Alexandria database", "space_group": "F-43m", "cell": {"a": 6.683}, "sites": [["Mo", "4a", 0, 0, 0], ["Mn", "16e", 0.6243, 0.6243, 0.6243], ["Ga", "4c", 0.25, 0.25, 0.25]]}}, "values": {"formation_energy_eV_per_atom": 0.136, "energy_above_hull_meV_per_atom": 254, "cohesive_energy_eV_per_atom": 3.43, "band_gap_eV": 0.0, "states_at_fermi_level_per_eV_per_atom": 0.93, "unenhanced_sommerfeld_coefficient_mJ_per_K2_per_mol_of_atoms": 2.19, "density_g_per_cm3": 8.28, "volume_Å3_per_atom": 12.89, "magnetic_order": "antiferromagnetic", "kind_of_order_is_decided_in_this_method": true, "net_moment_μB_per_formula_unit": 0.0, "dimensions_of_bonding": 3, "is_polar": false, "nearest_neighbours_Å": {"Mn–Mn": 2.37, "Mn–Ga": 2.8, "Mo–Mn": 2.81}, "neighbours": {"Mo": "12 Mn at 2.81 Å and 4 Ga at 2.93 Å", "Mn": "6 Mn (3 at 2.37 and 3 at 2.41 Å), 3 Ga at 2.80 Å and 3 Mo at 2.81 Å [icosahedron]", "Ga": "12 Mn at 2.80 Å and 4 Mo at 2.93 Å"}, "lowest_mixture_of_other_formulas": [{"formula": "Mn3Ga", "space_group": "I4/mmm", "share_of_atoms": 0.444, "formation_energy_eV_per_atom": -0.172, "structure_is_from": "the Materials Project"}, {"formula": "Mn", "share_of_atoms": 0.333}, {"formula": "Mo3Ga", "space_group": "Pm-3n", "share_of_atoms": 0.222, "formation_energy_eV_per_atom": -0.187, "structure_is_from": "the Materials Project"}], "energy_above_that_mixture_meV_per_atom": 254}, "notes_on_the_results": {"notes": ["In its magnetic order, a distortion strains the crystal by up to 0.7% and shifts atoms by up to 0.04 Å, which is averaged out in the structure that is given."]}, "run_times": {"relaxation_and_ground_state": ["The learned potential PET-OMat, first guess at the structure, which DFT may not use (6 atoms): 7 s on 4 vCPUs (AMD EPYC).", "r²SCAN single point, 2 runs (6 atoms, spin-polarised): 22 s (5×5×5 k-mesh) and 41 s (8×8×8 k-mesh, light settings) on 4 vCPUs (Intel Xeon).", "r²SCAN relaxation (6 atoms, 8×8×8 k-mesh, spin-polarised, 6 steps): 24 s on 4 vCPUs (Intel Xeon).", "r²SCAN relaxation, 5 runs (spin-polarised): from 21 s (6 atoms, 8×8×8 k-mesh, 7 steps) to 50 s (12 atoms, 256 k-points, 7 steps) on 16 vCPUs (Intel Xeon), summing to 2.7 min.", "r²SCAN single point, 13 runs: from 6 s (6 atoms, 9×9×9 k-mesh, spin-polarised, light settings) to 49 s (12 atoms, 432 k-points, spin-polarised, light settings) on 4 vCPUs, summing to 4.4 min.", "r²SCAN single point, 8 runs (12 atoms, spin-polarised): from 9 s (432 k-points, light settings) to 58 s (864 k-points) on 16 vCPUs (Intel Xeon), summing to 4.1 min.", "r²SCAN single point with band energies (12 atoms, 864 k-points, bands at 157 k-points, spin-polarised): 53 s on 16 vCPUs (Intel Xeon).", "Together these used 2.4 vCPU-hours."]}}